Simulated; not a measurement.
{"formula": "Cu3Au2Zn2", "space_group": "C2/m", "property": "electric field gradients and quadrupole couplings", "method": {"name": "r²SCAN", "program": "dft", "known_error": "These runs use's own PAW data, which differ from the ground state's."}, "notes": ["The gradients are for atoms at rest. Vzz is the tensor's principal value of largest size. A coupling is the size of eQVzz/h, for the isotope's tabulated quadrupole moment Q (Stone, IAEA, INDC(NDS)-0833, 2021). A site's number counts its element's sites in the structure's order.", "Spin–orbit coupling is left out, which can move the gradients at and beside Au. In our tests it moved some heavy elements' by next to nothing, and Bi's in Bi₂Se₃ by over half."], "caution": "Some of these results are doubtful; see the notes after them.", "values": {"sites": {"Cu1": {"Vzz_1e21_V_per_m2": -1.0, "asymmetry": 0.59, "isotope": "63Cu", "quadrupole_coupling_size_MHz": 5.34, "highest_NQR_line_MHz": 2.82}, "Cu2": {"Vzz_1e21_V_per_m2": -0.44, "asymmetry": 0.93, "isotope": "63Cu", "quadrupole_coupling_size_MHz": 2.34, "highest_NQR_line_MHz": 1.33}, "Au": {"Vzz_1e21_V_per_m2": -15.0, "asymmetry": 0.5, "Vzz_axis": "along b (towards a neighbouring Au)", "isotope": "197Au", "quadrupole_coupling_size_MHz": 198, "highest_NQR_line_MHz": 103}, "Zn": {"Vzz_1e21_V_per_m2": 3.37, "asymmetry": 0.56, "isotope": "67Zn", "quadrupole_coupling_size_MHz": 9.93, "highest_NQR_line_MHz": 2.83}}}, "structure": {"cell": {"a": 12.335, "b": 2.743, "c": 6.569, "beta": 118.44}, "sites": [["Cu", "2a", 0, 0, 0], ["Cu", "4i", 0.3015, 0, 0.7228], ["Au", "4i", 0.3646, 0, 0.1782], ["Zn", "4i", 0.0815, 0, 0.4237]], "relaxed_in": "r²SCAN", "starting_structure": "a calculated one from the Alexandria database"}, "ground_state": {"method": "r²SCAN", "program": "dft", "energy_above_hull_meV_per_atom": 75, "magnetic_order": "none"}, "notes_on_the_results": {"notes": ["By Löwdin's projections in the DFT code, Au's d orbitals hold 9.76 electrons, and dxy + dx²−y² − (dxz + dyz)/2 − dz² is +0.02, with z along the axis of Vzz. These counts move charge from anions to cations, so they compare only between sites with like neighbours, and to about 0.03 electron. A positive imbalance makes Vzz more positive, but uneven p orbitals, which aren't counted, often outweigh it.", "The gradient at Au is less sure than the known error says. Those of linear gold(I) were 11 to 38% too small, and those of square-planar gold(III) up to 1.9 mm/s off, most of all where the measured one is near zero.", "At Cu1, Cu2 and Zn, a coarser mesh of k-points may change the gradient by up to a quarter, or by 0.04 × 10²¹ V/m² where it is small.", "Where the asymmetry is near 1, Vzz's sign and axis say little.", "The remaining notes are on the crystal's structure and ground state.", "The crystal's relaxation began in space group P-1 with 7 atoms in the primitive cell, and ended within 0.03 Å of the higher symmetry of space group C2/m."]}, "run_times": {"this_property": ["r²SCAN single point with electric field gradients (7 atoms, 4,032 k-points): 2.3 min on 16 vCPUs (Intel Xeon).", "r²SCAN single point with electric field gradients on a coarser k-mesh as a check (7 atoms, 2,080 k-points): 2.2 min on 16 vCPUs (Intel Xeon).", "r²SCAN single point (7 atoms, 960 k-points): 28 s on 16 vCPUs (AMD EPYC).", "Together these used 79 vCPU-minutes."]}}